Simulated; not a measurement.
{"material": "amorphous SiO₂/largely crystalline HfO₂ with an oxide layer of 50% La and 50% Th", "family": "dipole layers between amorphous silica and largely crystalline hafnia", "design": {"dopant": "Th", "codopant": "La", "share": 50}, "added_cations_1e14_per_cm2": {"La": 3.63, "Th": 3.63}, "method": "Learned potentials made this structure. NEP89 quenched the two films, and PET-MAD relaxed them, and then, with every mass set to 25 u, melted the middle of the stack at 5000 K, held it at 3200 K for 4.5 ps, cooled it to 1400 K in 9 ps and then to 100 K, and relaxed it. r²SCAN at 500 eV (PAW, Γ point, dipole correction) then relaxed it for up to 12 steps, towards 0.12 eV/Å. Atoms tagged 0 stayed where the potentials put them, and those tagged 2 moved as one body. The undoped stacks' and crystalline oxides' values were calculated beforehand in the DFT code, with the same PAW files. A threshold shift is the vacuum step of a blank, which is the same stack with a layer of HfO₂, less this stack's.", "check_against_measurements": "This method missed its check: for six elements, differences between mean shifts were 0.32 V off, where 0.25 was allowed and predicting no change gives 0.44. That supports a large change's direction, and not its size. The other quantities are unchecked. No measured shift was compared for Th.", "limits": "There is no silicon channel, gate metal or fixed charge, and the layer was put at the interface by hand. The potentials have no explicit long-range electrostatics. PET-MAD's energies favour large dipoles more than r²SCAN's do, so it probably exaggerates differences between layers. The slab's free faces can set its gap. The melt's height is fixed by an assumed volume for each oxide, which the added thickness mostly repeats.", "note": "This is one small glass. Its step scatters from glass to glass by 0.6 to 1.2 V, depending on the layer, so only the mean of many is a prediction. A state's shares are as the DFT code divides it among the atoms, and another division would give other shares.", "zero_of_the_shifts": "The blank only adds HfO₂ to HfO₂, which should shift nothing, yet its vacuum step lies 0.26 ± 0.05 V from that of the stack with no layer, for an unknown cause. So the zero of these shifts is unsure by about that much, and those from the blank were mostly more negative than the measured ones.", "threshold_shift_of_all_cells_V": {"mean": -0.472, "standard_error": 0.069, "cells": 128, "mean_from_the_stack_with_no_layer": -0.207}, "r2SCAN": {"vacuum_step_hafnia_less_silica_eV": -0.668, "slab_gap_eV": 4.301, "highest_filled_state_shares": {"O": 0.94, "Si": 0.0, "Hf": 0.03, "La": 0.01, "Th": 0.02}, "lowest_empty_state_shares": {"O": 0.56, "Si": 0.1, "Hf": 0.08, "La": 0.21, "Th": 0.06}, "threshold_shift_V": -0.793, "largest_force_left_eV_per_angstrom": 0.093, "dopants": {"La": {"effective_coordination_number": 5.51, "oxygen_bond_angstrom": 2.428, "share_of_its_oxygens_on_Si": 0.35, "share_of_its_oxygens_on_Hf": 0.8}, "Th": {"effective_coordination_number": 5.86, "oxygen_bond_angstrom": 2.343, "share_of_its_oxygens_on_Si": 0.39, "share_of_its_oxygens_on_Hf": 0.78}}, "Si_O_Si_bridges": 41, "oxygens_on_one_Si": 14, "O_O_bonds": 0}, "structure_from_the_learned_potentials": {"cell_angstrom": [10.5, 10.5, 30.0], "elements": "O Si O O O O O O O O O O O Si Si Si O O Si Si O O O O Si Si O Si Si O Si O Si O O O O Si O Si Si O O O Si O O O O O Si O O O O O O O Si O Si O Si O O Si Si Si Si O O O Hf O O Hf Hf O O O O O O O O O O O O Hf O O O Hf O Hf O O O O O O Hf O Hf O O Hf Hf Hf O O Hf O O O Hf Hf O O O O Hf O Hf Hf O Hf O Hf O Hf O O Hf Hf O O O Hf O O O Hf La O La O O O O O Th O O La La Th Th O O O O O Th O", "tags": "0110011100010000110011011111000110010011100000101001011000011110001100111112112222211121222111121121222111221121222211221121212211222112221112121111111111111111111111", "positions_angstrom": [[9.02, 7.674, 6.247], [7.786, 9.296, 14.726], [2.941, 7.337, 11.04], [6.569, 7.898, 8.857], [5.704, 0.952, 7.898], [2.497, 1.15, 12.848], [7.214, 9.505, 13.217], [2.666, 1.524, 10.119], [7.184, 9.766, 6.309], [5.627, 4.313, 5.681], [6.888, 3.154, 7.566], [6.851, 2.085, 17.377], [9.786, 10.264, 6.206], [10.114, 6.482, 6.585], [3.222, 9.884, 6.527], [6.782, 3.162, 5.937], [9.044, 8.347, 14.872], [0.058, 5.353, 15.504], [4.653, 4.762, 6.946], [9.652, 3.538, 6.221], [5.793, 5.916, 10.65], [0.42, 7.742, 10.305], [3.261, 10.345, 8.079], [6.034, 2.571, 9.914], [6.273, 5.204, 12.074], [1.953, 7.91, 9.877], [2.05, 9.518, 9.997], [9.759, 7.99, 11.363], [9.175, 4.836, 8.843], [6.327, 1.685, 5.447], [5.993, 0.391, 6.375], [7.194, 9.885, 10.468], [3.3, 1.827, 11.603], [0.166, 2.249, 6.08], [3.303, 5.57, 6.522], [9.982, 6.722, 12.4], [5.41, 5.811, 7.912], [2.508, 6.942, 6.939], [7.513, 1.328, 11.976], [6.16, 2.162, 11.477], [7.76, 8.718, 9.511], [2.224, 7.022, 8.532], [3.272, 8.268, 6.447], [9.987, 6.098, 8.177], [8.67, 9.215, 6.737], [1.891, 0.118, 5.906], [8.426, 7.646, 10.521], [4.352, 3.371, 7.783], [9.405, 9.537, 11.895], [10.084, 5.055, 5.775], [0.534, 0.724, 6.609], [9.754, 4.681, 10.372], [1.067, 7.062, 6.228], [4.843, 1.258, 11.778], [6.093, 3.574, 12.24], [8.748, 9.251, 8.359], [8.274, 3.358, 5.366], [9.363, 3.619, 7.805], [5.638, 2.512, 8.372], [1.608, 2.529, 15.332], [7.86, 10.216, 11.909], [3.084, 7.937, 15.756], [9.452, 5.132, 11.937], [4.597, 10.316, 5.807], [0.81, 0.624, 8.239], [6.348, 6.304, 9.112], [9.548, 4.838, 16.698], [2.88, 7.69, 12.608], [2.168, 0.381, 9.128], [7.698, 5.417, 9.107], [2.575, 6.326, 13.499], [10.248, 4.12, 12.871], [2.284, 3.68, 16.907], [3.505, 0.415, 19.623], [7.252, 9.058, 20.883], [2.01, 0.792, 24.202], [1.969, 9.907, 20.542], [0.48, 0.727, 20.353], [3.759, 7.191, 24.634], [3.759, 9.998, 24.574], [7.258, 10.0, 24.582], [7.261, 1.941, 24.632], [3.76, 4.748, 24.579], [1.736, 9.252, 18.652], [3.812, 3.497, 20.933], [0.15, 3.71, 17.352], [9.0, 4.795, 22.626], [0.89, 9.917, 15.564], [9.008, 7.516, 22.818], [9.009, 0.794, 24.204], [5.508, 10.043, 22.62], [7.152, 3.754, 21.023], [0.241, 8.763, 21.018], [5.37, 9.752, 20.222], [10.294, 1.026, 17.581], [2.01, 6.042, 24.206], [4.175, 8.3, 13.378], [8.034, 0.326, 15.338], [8.999, 10.043, 22.62], [8.616, 1.199, 19.87], [7.258, 4.75, 24.588], [5.509, 4.794, 22.625], [5.511, 0.793, 24.206], [3.707, 6.02, 20.373], [4.011, 2.292, 19.305], [3.704, 8.837, 21.029], [3.759, 1.939, 24.632], [0.26, 3.379, 23.106], [10.445, 2.306, 19.203], [2.066, 4.756, 20.299], [2.007, 4.79, 22.624], [0.281, 3.62, 20.898], [3.762, 8.628, 23.103], [2.01, 2.264, 22.814], [5.51, 7.516, 22.821], [2.007, 10.039, 22.619], [5.456, 5.133, 20.561], [7.195, 2.497, 19.41], [0.257, 9.998, 24.572], [0.26, 7.191, 24.632], [4.648, 0.507, 15.623], [5.11, 8.073, 18.96], [0.26, 8.628, 23.102], [9.066, 8.967, 18.619], [7.26, 3.384, 23.109], [9.109, 9.873, 20.477], [7.261, 7.192, 24.634], [3.76, 3.379, 23.106], [5.578, 3.904, 18.918], [6.335, 0.326, 16.582], [0.261, 1.939, 24.631], [9.008, 6.045, 24.209], [5.512, 2.266, 22.82], [5.535, 5.794, 13.399], [4.33, 6.616, 14.836], [5.511, 6.044, 24.21], [9.01, 2.267, 22.818], [0.258, 4.749, 24.577], [6.644, 8.832, 15.804], [0.211, 9.459, 17.48], [1.985, 2.837, 19.031], [2.01, 7.513, 22.816], [0.634, 7.592, 16.992], [7.259, 8.633, 23.106], [5.857, 4.009, 16.456], [3.486, 4.797, 15.534], [9.842, 2.01, 15.565], [8.827, 5.935, 17.676], [5.55, 6.349, 16.508], [5.713, 1.333, 20.1], [6.417, 9.978, 18.323], [0.669, 6.125, 20.05], [7.032, 7.643, 17.952], [6.979, 6.28, 19.893], [3.956, 2.65, 17.301], [1.969, 3.976, 13.454], [3.023, 7.337, 18.181], [0.586, 7.434, 14.843], [2.918, 10.212, 14.535], [7.881, 5.335, 12.197], [3.24, 3.411, 11.762], [2.486, 5.16, 18.248], [8.858, 3.613, 19.033], [1.678, 8.692, 13.065], [9.146, 5.433, 20.302], [8.392, 3.908, 15.997]]}, "structure_after_r2SCAN": {"cell_angstrom": [10.5, 10.5, 30.0], "elements": "O Si O O O O O O O O O O O Si Si Si O O Si Si O O O O Si Si O Si Si O Si O Si O O O O Si O Si Si O O O Si O O O O O Si O O O O O O O Si O Si O Si O O Si Si Si Si O O O Hf O O Hf Hf O O O O O O O O O O O O Hf O O O Hf O Hf O O O O O O Hf O Hf O O Hf Hf Hf O O Hf O O O Hf Hf O O O O Hf O Hf Hf O Hf O Hf O Hf O O Hf Hf O O O Hf O O O Hf La O La O O O O O Th O O La La Th Th O O O O O Th O", "tags": "0110011100010000110011011111000110010011100000101001011000011110001100111112112222211121222111121121222111221121222211221121212211222112221112121111111111111111111111", "positions_angstrom": [[9.02, 7.674, 6.247], [7.712, 9.706, 14.716], [3.001, 7.434, 10.958], [6.569, 7.898, 8.857], [5.704, 0.952, 7.898], [2.378, 1.536, 12.734], [7.303, 9.564, 13.152], [2.705, 1.562, 10.042], [7.184, 9.766, 6.309], [5.627, 4.313, 5.681], [6.888, 3.154, 7.566], [6.583, 2.52, 17.153], [9.786, 10.264, 6.206], [10.114, 6.482, 6.585], [3.222, 9.884, 6.527], [6.782, 3.162, 5.937], [9.024, 8.945, 15.215], [-0.325, 5.849, 15.32], [4.653, 4.762, 6.946], [9.652, 3.538, 6.221], [5.758, 5.94, 10.626], [0.423, 7.7, 10.275], [3.261, 10.345, 8.079], [6.028, 2.604, 9.91], [6.193, 5.283, 12.084], [1.943, 7.933, 9.842], [1.983, 9.541, 9.984], [9.765, 8.039, 11.31], [9.175, 4.836, 8.843], [6.327, 1.685, 5.447], [5.993, 0.391, 6.375], [7.184, 9.933, 10.422], [3.297, 2.033, 11.494], [0.166, 2.249, 6.08], [3.303, 5.57, 6.522], [9.941, 6.797, 12.391], [5.41, 5.811, 7.912], [2.508, 6.942, 6.939], [7.518, 1.395, 11.922], [6.148, 2.23, 11.479], [7.743, 8.738, 9.5], [2.224, 7.022, 8.532], [3.272, 8.268, 6.447], [9.987, 6.098, 8.177], [8.67, 9.215, 6.737], [1.891, 0.118, 5.906], [8.421, 7.679, 10.507], [4.352, 3.371, 7.783], [9.438, 9.613, 11.783], [10.084, 5.055, 5.775], [0.534, 0.724, 6.609], [9.71, 4.72, 10.405], [1.067, 7.062, 6.228], [4.796, 1.372, 11.788], [6.112, 3.637, 12.252], [8.748, 9.251, 8.359], [8.274, 3.358, 5.366], [9.363, 3.619, 7.805], [5.638, 2.512, 8.372], [1.321, 3.034, 15.093], [7.888, 10.288, 11.832], [2.922, 8.274, 15.601], [9.359, 5.208, 11.963], [4.597, 10.316, 5.807], [0.81, 0.624, 8.239], [6.348, 6.304, 9.112], [9.203, 5.313, 16.527], [2.839, 7.925, 12.481], [2.168, 0.381, 9.128], [7.698, 5.417, 9.107], [2.436, 6.609, 13.383], [10.101, 4.164, 12.922], [1.982, 4.088, 16.73], [3.143, 0.845, 19.401], [6.872, 9.503, 20.609], [1.607, 1.236, 23.939], [1.537, 10.429, 20.284], [0.063, 1.248, 20.186], [3.356, 7.634, 24.371], [3.356, 10.441, 24.312], [6.855, 10.443, 24.32], [6.858, 2.385, 24.37], [3.357, 5.192, 24.317], [1.231, 9.839, 18.401], [3.44, 3.912, 20.689], [-0.185, 4.176, 17.122], [8.596, 5.239, 22.363], [0.866, 10.268, 15.304], [8.605, 7.96, 22.556], [8.606, 1.238, 23.942], [5.105, 10.487, 22.358], [6.777, 4.194, 20.781], [-0.156, 9.221, 20.754], [4.955, 10.18, 19.982], [9.988, 1.477, 17.229], [1.607, 6.486, 23.944], [4.139, 8.523, 13.245], [7.818, 0.807, 15.102], [8.595, 10.487, 22.358], [8.253, 1.612, 19.495], [6.854, 5.194, 24.325], [5.105, 5.238, 22.363], [5.108, 1.237, 23.943], [3.332, 6.427, 20.194], [3.671, 2.705, 19.072], [3.25, 9.266, 20.749], [3.356, 2.382, 24.37], [-0.143, 3.823, 22.844], [10.055, 2.714, 18.879], [1.705, 5.146, 20.056], [1.604, 5.234, 22.361], [-0.105, 4.091, 20.624], [3.358, 9.072, 22.841], [1.607, 2.708, 22.552], [5.107, 7.959, 22.558], [1.604, 10.483, 22.356], [5.103, 5.574, 20.307], [6.832, 2.946, 19.18], [-0.146, 10.442, 24.309], [-0.143, 7.634, 24.37], [4.524, 1.059, 15.299], [4.752, 8.455, 18.771], [-0.143, 9.071, 22.84], [8.691, 9.444, 18.33], [6.856, 3.828, 22.847], [8.724, 10.325, 20.204], [6.858, 7.636, 24.372], [3.357, 3.823, 22.843], [5.222, 4.323, 18.674], [6.104, 0.779, 16.364], [-0.142, 2.383, 24.369], [8.605, 6.488, 23.947], [5.109, 2.71, 22.558], [5.38, 5.868, 13.361], [4.175, 6.937, 14.746], [5.108, 6.487, 23.948], [8.607, 2.711, 22.556], [-0.145, 5.192, 24.315], [6.458, 9.266, 15.656], [-0.205, 9.902, 17.086], [1.625, 3.249, 18.786], [1.606, 7.957, 22.554], [0.47, 8.006, 16.834], [6.856, 9.077, 22.844], [5.552, 4.349, 16.183], [3.26, 5.139, 15.36], [9.552, 2.647, 15.148], [8.54, 6.405, 17.534], [5.424, 6.696, 16.32], [5.368, 1.756, 19.86], [5.949, 10.413, 18.077], [0.385, 6.575, 19.768], [6.697, 8.087, 17.795], [6.667, 6.701, 19.709], [3.617, 3.003, 17.084], [1.988, 4.222, 13.224], [2.544, 7.829, 18.214], [0.514, 7.779, 14.719], [2.842, 10.492, 14.349], [7.802, 5.471, 12.221], [3.312, 3.623, 11.521], [2.213, 5.589, 18.011], [8.493, 4.054, 18.779], [1.638, 8.963, 12.828], [8.828, 5.856, 20.065], [8.056, 4.406, 15.784]]}, "run_times": ["melt and quench of 2 cells with the learned potential PET-MAD, 64 runs (166 atoms): 2,621 to 6,286 s each on 4 vCPUs (AMD EPYC, Intel Xeon).", "r²SCAN relaxation, 128 runs (166 atoms): 142 to 2,035 s each on 16 vCPUs (AMD EPYC, Intel Xeon).", "HSE06 single point, 4 runs (166 atoms): 445 to 639 s each on 16 vCPUs (AMD EPYC)."]}